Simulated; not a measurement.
{"formula": "Li3YBi2", "space_group": "P-3m1", "property": "phonon-limited electrical resistivity", "method": {"name": "An attempt at harmonic phonons and their coupling to the electrons by linear response in r²SCAN, without spin–orbit coupling, and then at the Boltzmann equation, whose result our own script scales to the converged plasma energy", "program": "dft", "known_error": "In our tests it gave 0.35 to 1.6 times the measured resistivities of 37 compounds, and typically 0.85 times. Those runs had passed the checks that this one failed."}, "notes": ["The DFT code relaxed the crystal again in r²SCAN, where its volume is the same. Linear response gave its harmonic phonons and their coupling to the electrons, on a mesh that stands for a supercell 14 Å wide. The electrons' smearing of 0.4 eV, with which the phonons were calculated, can hide a weak charge-density wave. For the sums over the Fermi surface, the phonons and their coupling were interpolated onto a much denser mesh.", "Spin–orbit coupling is left out, which may matter with Bi."], "caution": "Some of these results are doubtful; see the notes after them.", "values": {"resistivity_300K_microohm_cm": null}, "structure": {"cell": {"a": 4.633, "c": 7.323}, "sites": [["Li", "1a", 0, 0, 0], ["Li", "2d", "1/3", "2/3", 0.1478], ["Y", "1b", 0, 0, 0.5], ["Bi", "2d", "1/3", "2/3", 0.7472]], "relaxed_in": "r²SCAN", "starting_structure": "a calculated one from the Materials Project"}, "ground_state": {"method": "r²SCAN", "program": "dft", "energy_above_hull_meV_per_atom": 0, "magnetic_order": "none"}, "notes_on_the_results": {"notes": ["No value is given. It is a semimetal or a poor metal, with a plasma energy of 0.2 eV in r²SCAN, whose few carriers depend too much on the functional and the mesh.", "Its Fermi surface has features that are too fine for the mesh. The run's numbers follow all the same. They may be far off.", "By the Boltzmann equation, phonons give a perfect crystal 162 μΩ cm at 300 K, as the inverse of its mean conductivity. It is 1040 in the plane of a and b, and 60.3 along c.", "Carriers, in r²SCAN: a plasma energy of 0.17 eV, 0.01 states per eV per atom at the Fermi level, and a root mean square speed of 0.17 × 10⁶ m/s. The plasma energy is a root mean square over directions. It is 0.129 in the plane of a and b, and 0.240 along c.", "Scattering: λ = 0.04, and λ_tr = 0.08 with each collision counted by how much it turns the current. Half of λ_tr comes from phonons under 8.5 meV. The lifetime, by Drude's formula, is 996 fs.", "In μΩ cm, the resistivity is 1207 λ_tr over the square of the plasma energy in eV, times 0.97 for how fully 300 K excites the phonons, and times 0.05 for the rest: the current favours the states that scatter least, and the bands change within kT of the Fermi level. With only the temperature and the phonons' excitation changed, as in Ziman's formula, it rises by 0.354% per K at 300 K, and falls to 31.3 μΩ cm at 77 K, where that formula errs high. Half of the resistivity at 77 K comes from phonons under 6.1 meV.", "The mean free path, weighted by the current, is 94.9 nm. A square wire 8 nm wide along c, the best of three directions at right angles, would have 250 μΩ cm, if its walls scatter every electron diffusely. That isn't converged, so it isn't among the values.", "By Drude's formula, the resistivity is scaled from the plasma energy on the Fermi surface's mesh to the converged one. The mean free path isn't scaled, and its change with the mesh isn't given. With an eighth of the points on the mesh for the Fermi surface, the resistivity comes out 879% higher, and changes by up to 1365% along single directions, and the wire's differs by 168%. That is usually mostly the coarser mesh's own error, and no error bar. The density of states on the mesh for the Fermi surface is 613% above the converged one, so λ is probably about as much too high. The figure that is given for the states at the Fermi level is the converged one, and not the mesh's. The phonons' own mesh wasn't refined. At q = (0.5, 0, 0) and q = (0.5, 0, 0.5) in the reciprocal axes of the cell that is given, where a distortion would double the primitive cell, the phonons are merely interpolated, so an instability there could be missed.", "The remaining notes are on the crystal's structure and ground state.", "The ground state's bands, in r²SCAN, touch or overlap only slightly, and that functional can close a real gap.", "Spin–orbit coupling takes the ground state's density of states at the Fermi level from 0.02 to 0.07 per eV per atom."]}, "run_times": {"this_property": ["r²SCAN single point, 2 runs (6 atoms): 5 s (100 k-points) and 13 s (756 k-points) on 4 vCPUs (Intel Xeon).", "r²SCAN relaxation (6 atoms, 320 k-points, 2 steps): 13 s on 4 vCPUs (Intel Xeon).", "r²SCAN DFPT electron–phonon coupling with its ground state, Boltzmann resistivity and Eliashberg equations (6 atoms, 144 k-points, 18-point q-mesh, 3,888-point fine k- and q-mesh): 17 min on 32 vCPUs (Intel Xeon).", "Together these used 8.9 vCPU-hours."]}}